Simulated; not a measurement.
{"formula": "Cs2AgLuF6", "space_group": "Fm-3m", "property": "band gap", "method": {"name": "HSE06, without phonons or spin–orbit coupling, but for the values that name the coupling", "program": "dft"}, "values": {"band_gap_eV": 5.28, "gap_type": "indirect", "valence_top_at": "L", "conduction_bottom_at": "Γ", "least_direct_gap_eV": 5.55, "least_direct_gap_at": "Γ", "band_gap_with_spin_orbit_eV": 5.21}, "structure": {"cell": {"a": 9.154}, "sites": [["Cs", "8c", 0.25, 0.25, 0.25], ["Ag", "4a", 0, 0, 0], ["Lu", "4b", 0.5, 0.5, 0.5], ["F", "24e", 0.2676, 0, 0]], "relaxed_in": "r²SCAN", "starting_structure": "a guess, made by putting other elements into another crystal's structure, and relaxing or resizing it with learned potentials"}, "ground_state": {"method": "r²SCAN", "program": "dft", "energy_above_hull_meV_per_atom": 0, "band_gap_eV": 3.82, "magnetic_order": "none"}, "notes_on_the_results": {"notes": ["The gap with spin–orbit coupling is HSE06's, less the 0.07 eV that the coupling takes from the gap in r²SCAN on this structure."], "on_the_method": {"known_error": "In our tests on ten ionic halides to which it gave 4 to 6 eV, HSE06 was 1.1 to 2.6 eV narrower than the measured band gap."}}, "run_times": {"this_property": ["HSE06 single point with band energies (10 atoms, 3×3×3 k-mesh, bands at 3 k-points): 9 s on 16 vCPUs (Intel Xeon).", "r²SCAN+SOC single point with band energies (10 atoms, 4×4×4 k-mesh, with a search for the band edges over many further k-points): 11 s on 16 vCPUs (Intel Xeon).", "Together these used 5.3 vCPU-minutes.", "Of these, the runs added for a study of the band edges with spin–orbit coupling (methods run: r²SCAN+SOC) used 2.9 vCPU-minutes.", "A calculation may also rest on runs that weren't added for it."]}}